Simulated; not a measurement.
{"step": "MoF6* → MoF5* + F*", "covered_by": "Mo*, 24 in the cell, or 17.7 a nm²", "face": "Mo₃Si(110)", "about": "Part of a network of reactions for the thermal atomic layer deposition of Mo3Si on itself. The slab was cut from the crystal at rev-vdW-DF2's lattice (a = 4.891 Å), and is 6.7 Å thick, with its lowest 44% of atoms held and Si outermost. In rev-vdW-DF2 it had the lowest surface energy of 15 endings of 5 low-index faces that aren't polar, each in its smallest cell, at chemical potentials midway between those of the film's equilibria with its two neighbouring solids. In rev-vdW-DF2's tests of this slab with Cl, CO and an adatom, a finer k-mesh than the energies' moved an energy of adsorption by up to 0.008 eV (0.5%), a wider cell (where the site was the same) by 0.005 eV (0.3%), and more held layers by 0.05 eV (3.1%), where the percentages are of those energies' mean size.", "method": "Plane-wave PAW DFT in our DFT code. rev-vdW-DF2 made the structures and vibrations, from starts that learned potentials proposed, and r²SCAN+rVV10, optB88-vdW and RPBE are single points on those structures. optB88-vdW is close kin to rev-vdW-DF2, so their agreement shows little. RPBE has no dispersion, so it binds large fragments too weakly, to the slab and to each other. A star marks what is adsorbed. Energies are electronic, with no zero-point energy unless they say so. PET-MAD ran with D3 dispersion. The slab is Mo48Si24, with its lowest 32 atoms held, in a cell of 1.35 nm² by 25 Å, with a dipole correction. Its k-mesh is 2×2 shifted for structures and 3×3 shifted for energies, which are extrapolated from a Gaussian smearing of 0.2 eV. Each energy had a search for lower electronic states. rev-vdW-DF2's also tested for a magnet, and the other methods have spin only where it found one. In a bond or a structure the slab's atoms are marked (s) and the layer's (l), and z is from the slab's highest atom under the layer alone. Atoms count as bonded within 1.22 times the sum of their covalent radii plus 0.1 Å, and hollows of different stacking aren't told apart. Wavenumbers are with the slab held still, so by the reduced mass the stretch of a bond to one of its atoms is too low, by up to about half where that atom is much the lighter. The layer is held still too, so the stretch of a heavy atom's bond to one of its light atoms can be several times too low. The layer serves as the surface. Its atoms stay near their places in the lowest arrangement found in which all touch the slab, and none of the slab's moves by over about 1.8 Å. Each energy is taken against that layer alone. Whatever the equation names is added to the whole layer. Whether such a layer would form, or last at a process's temperature, isn't tested here. Each reactant and product is at its lowest found, in a cell of its own with the whole layer.", "the_layer_alone_in_rev-vdW-DF2": {"copies_by_their_bonds": {"Mo to 3 Mo and 3 Si": 8, "Mo to 2 Mo and 2 Si": 8, "Mo to 1 Si": 8}, "contacts_of_bonding_length_between_copies": {"Mo–Mo": 80}}, "search": "The learned potential PET-MAD began 18 scans and 40 guesses with the bonds half made, and refined the lowest. DFT tried 1 of its lowest paths, and a lower one may exist. Moves between sites are taken to be faster than the step.", "known_errors": ["Against 15 barriers of small molecules on Ru, Rh, Ir and NiAl, derived from measurements (three are those of functionals that match molecular beams, one of them RPBE), the mean absolute error was 0.41 eV (46% of the mean size) in rev-vdW-DF2, 0.50 (55%) in r²SCAN+rVV10, 0.35 (39%) in optB88-vdW and 0.16 (18%) in RPBE. On average rev-vdW-DF2 put the 7 from the gas 0.56 eV (77%) too low, the 5 splittings on the surface 0.29 eV (31%) too low and the 3 recombinations 0.28 eV (22%) too high. In rev-vdW-DF2, 29 differences between them of over 0.2 eV (0.87 on average) were 58% off, and 86% had the right sign. So rev-vdW-DF2 missed our pass mark (0.2 eV and 25%, with differences under 50% off and 85% right in sign). RPBE met it. Trends between faces are barely tested. No measured case had a halogen, a precursor or a large ligand, or was on Mo or a silicide.", "In all 26 whole reactions that were checked against tabulated enthalpies (of metal halides, carbonyls and RuO₄), all four methods put the way from the gaseous precursor to the film too far uphill, by a mean 1.6 to 1.9 eV a molecule (47% to 57% of the mean size). Their spread doesn't show this error, and how it's shared among the steps is unknown.", "That check is of clean faces. Among spectators only two values were checked, water's binding among O on Ru and CO's barrier to burning among O on Rh (with 0.44 of a layer, against the measured 0.5), and the mean absolute error was 0.18 eV (20% of the mean size) in rev-vdW-DF2, 0.33 (37%) in r²SCAN+rVV10, 0.18 (21%) in optB88-vdW and 0.27 (30%) in RPBE. These are too few for a pass.", "A lower arrangement may exist. A fragment that is no step's reactant has seldom had such a start.", "Of 161 random states and tops on covered faces, a search twice as long from another seed found one lower by over 0.1 eV for 29 (18%), by 1.12 eV at most, and only a higher one for 25. It found one for 1 of the 2 that had none.", "In 14 random cases with no spin in the narrower cells, VASP's r²SCAN+rVV10 gave the saddles' heights over their two ends within 0.008 eV of this program's on average (1.0% of their mean size), and 0.04 eV at worst."], "outcome": "On the lowest proposed path DFT found no saddle, and its start relaxed straight to the products. The top is no stationary point: DFT relaxed it with its reacting coordinates held where PET-MAD's path was highest, and with springs on any other bond within the adsorbate that was about to part.", "top_above_the_reactants_eV": {"covered": {"rev-vdW-DF2": 0.02, "r²SCAN+rVV10": 0.01, "optB88-vdW": 0.02, "RPBE": 0.02, "range": "0.01 eV, of values near zero (0.01 eV without RPBE)"}, "clean": {"rev-vdW-DF2": 0.56, "r²SCAN+rVV10": 0.92, "optB88-vdW": 0.66, "RPBE": 1.03}}, "top_above_the_free_molecule_eV": {"covered": {"rev-vdW-DF2": -5.54, "r²SCAN+rVV10": -6.47, "optB88-vdW": -5.67, "RPBE": -4.04, "range": "2.43 eV, 45% of their mean size (0.93 eV without RPBE)", "signs": "agree"}, "clean": {"rev-vdW-DF2": -1.42, "r²SCAN+rVV10": -1.67, "optB88-vdW": -1.56, "RPBE": -0.22}}, "rates": {"about": "By transition-state theory, at kT/h over the highest in free energy of the top and the two sides, with no tunnelling, diffusion or count of equivalent paths. Where two fragments meet, a constant is per site, and is to be multiplied by both coverages. The adsorbate's atoms vibrate harmonically on a rigid slab, with imaginary modes and those under 50 cm⁻¹ raised to that, which understates the entropy of what is loosely bound. They leave out the layer's own vibrations and the entropy of its arrangements. The products apart have no energy here, so no rise to them is counted.", "°C": [200, 300, 400], "forward": {"rev-vdW-DF2_zero_point_change_to_the_top_eV": -0.01, "rev-vdW-DF2_prefactor_over_the_top_at_300_°C_per_s": "3.1e+12", "log10_rate_constant_per_s": {"rev-vdW-DF2": [12.4, 12.4, 12.4], "r²SCAN+rVV10": [12.4, 12.5, 12.5], "optB88-vdW": [12.4, 12.4, 12.4], "RPBE": [12.4, 12.5, 12.5], "range": [0.0, 0.1, 0.1], "range_without_RPBE": [0.0, 0.1, 0.1]}}, "from_the_gas": {"about": "Of an ideal gas that is trapped at every collision, and then either leaves or takes this step, on 15 sites a nm².", "collisions_per_site_and_s_at_10_Pa": [5600.0, 5100.0, 4700.0], "log10_chance_per_collision": {"rev-vdW-DF2": [0.0, 0.0, 0.0], "r²SCAN+rVV10": [0.0, 0.0, 0.0], "optB88-vdW": [0.0, 0.0, 0.0], "RPBE": [0.0, 0.0, 0.0], "range": [0.0, 0.0, 0.0], "range_without_RPBE": [0.0, 0.0, 0.0]}}}, "in_rev-vdW-DF2": {"apart": {"MoF6*": "Mo to 6 Mo; F to 1 Mo (×5)", "MoF5*": "Mo to 6 Mo; F to 1 Mo (×3); F to 2 Mo"}, "along_the_path": {"top": {"eV_against_the_top_on_the_structures_mesh": 0.0, "parting_Mo1–F2_Å": 2.38, "bonded": "Mo to 6 Mo; F to 1 Mo (×5)"}, "after": {"eV_against_the_top_on_the_structures_mesh": -0.63, "parting_Mo1–F2_Å": 3.77, "bonded": "Mo to 5 Mo; F to 1 Mo (×3); F to 2 Mo (×2)"}}, "at_the_top": {"bonds_to_the_slab_Å": {"Mo1–Mo(l)": [2.91, 2.92, 2.98, 2.99, 3.17, 3.44], "F2–Mo(l)": [1.98], "F4–Mo(l)": [2.02], "F5–Mo(l)": [2.02], "F6–Mo(l)": [2.18], "F7–Mo(l)": [2.18]}, "own_bonds_Å": {"Mo1–F2": 2.38, "Mo1–F3": 1.92, "Mo1–F4": 2.1, "Mo1–F5": 2.1, "Mo1–F6": 2.08, "Mo1–F7": 2.08}, "bader_charge_e": -2.13, "bader_charges_e": {"Mo1": 1.76, "F2": -0.67, "F3": -0.59, "F4": -0.64, "F5": -0.64, "F6": -0.68, "F7": -0.68}, "work_function_eV": {"the_layer_alone": 4.19, "with_it": 5.25}, "wavenumbers_cm-1": "110i 72 73 102 153 162 175 194 223 249 275 288 292 322 356 374 405 443 461 473 590", "structure_Å": "Mo1 0.00 0.00 3.94; F2 -1.34 -1.92 4.39; F3 0.22 0.31 5.83; F4 1.16 -1.67 4.48; F5 -1.96 0.51 4.47; F6 -0.01 2.07 3.84; F7 1.95 0.70 3.83; Mo(l) 1.48 -2.17 2.55; Mo(l) -0.26 1.83 1.69; Mo(l) -1.83 -2.58 2.59; Mo(l) -2.55 0.67 2.55; Mo(l) -0.75 -1.05 1.04; Mo(l) 1.80 0.38 1.68"}}, "notes": ["MoF6* is bound differently on the clean face (F to 1 Si (×2); F to 1 Mo), so the two faces' values are of unlike states."], "doubts": ["Some of these results are doubtful; see the notes after them."], "notes_on_the_results": {"doubts": ["On PET-MAD 27 of 112 starts of MoF6* broke up, so it may split as it lands. Its state is only the lowest that stayed whole.", "MoF5* has a moment in r²SCAN+rVV10 that differs from rev-vdW-DF2's by over 2 μB, so that energy may include the slab's own magnetism.", "In rev-vdW-DF2 2 of 5 starts of MoF5* didn't stay as they were. The lowest of those became MoF* + 4 F*, 2.61 eV below the given state, which may be short-lived.", "On PET-MAD 70 of 112 starts of MoF5* broke up, so it may split as it lands. Its state is only the lowest that stayed whole."]}, "run_times": ["a search for a fragment's layers with the learned potential PET-MAD (100 atoms): 3,486 s on 16 vCPUs (AMD EPYC).", "anneals by molecular dynamics, and relaxations with a learned potential, and not DFT (96 atoms): 92 s on one shared H100.", "relaxations with a learned potential, and not DFT (96 atoms): 1 s on one shared H100.", "rev-vdW-DF2 relaxation of a slab in our DFT code, 4 runs (96 atoms): 214 to 279 s each on 16 vCPUs (AMD EPYC).", "rev-vdW-DF2 single point on a slab in our DFT code, with a search for lower electronic states, 4 runs (96 to 103 atoms): 31 to 712 s each on 16 vCPUs (AMD EPYC, Intel Xeon).", "a search for a fragment's poses with the learned potential PET-MAD (103 atoms): 1,667 s on 16 vCPUs (AMD EPYC).", "a search for a step's saddles with the learned potential PET-MAD (103 atoms): 1,195 s on 16 vCPUs (Intel Xeon).", "rev-vdW-DF2 search for a saddle and its ends in our DFT code, with the learned potential PET-MAD choosing the steps (103 atoms): 1,108 s on 16 vCPUs (AMD EPYC).", "r²SCAN+rVV10 single point on a slab in our DFT code, with a search for lower electronic states, 2 runs (96 to 103 atoms): 244 to 543 s each on 16 vCPUs (AMD EPYC, Intel Xeon).", "optB88-vdW single point on a slab in our DFT code, with a search for lower electronic states, 2 runs (96 to 103 atoms): 72 to 159 s each on 16 vCPUs (AMD EPYC, Intel Xeon).", "RPBE single point on a slab in our DFT code, with a search for lower electronic states, 2 runs (96 to 103 atoms): 64 to 129 s each on 16 vCPUs (AMD EPYC, Intel Xeon).", "rev-vdW-DF2 force constants of an adsorbate by finite differences in our DFT code, 2 runs (103 atoms): 494 to 1,331 s each on 16 vCPUs (Intel Xeon)."]}